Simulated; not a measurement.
{"formula": "C8H18N2NiO6", "space_group": "P2_1", "property": "relaxed structure and formation energy", "method": {"name": "r²SCAN+rVV10", "program": "dft", "known_error": "On molecular and organic crystals with hydrogen in our tests, none with a Hubbard U, it put 14 formation energies 0.1 eV per atom below their measured enthalpies, and made volumes 5% too small, on average. Its competing phases and elements may have used any of our builds. Put on one zero, their energies agreed within 0.13 meV per atom in nine of ten, but about one magnetic run in fifty ended in another state."}, "notes": ["The hull is built from a list of measured and predicted phases of these elements, in the same method. Most of those were relaxed by a learned potential and then loosely by DFT, which in a few left the potential's cell as it was.", "In our tests the cohesive energies of 22 transition metals missed by 0.4 eV per atom on average, and a compound carries its elements' errors in proportion.", "The formation energy leaves out zero-point energy, which matters with so much hydrogen, and in our tests those of compounds rich in N–H bonds lay 0.06 to 0.19 eV per atom below their measured enthalpies.", "The cohesive energy is relative to free atoms, and not to free molecules.", "An organic compound can lie far above the hull and still keep, since its bonds change only over high barriers.", "The groups are judged by their atoms' distances, and leave out bonds to metals.", "A label such as N1 counts that element's sites, in the structure's order.", "The formation energy is relative to N₂ molecules, H₂ molecules, ferromagnetic fcc Ni, graphite and O₂ molecules.", "Our list of phases has no other structure of this formula, so none was compared.", "Without a U, the gap in r²SCAN+rVV10 of a compound with moments on an open d shell can be several times too narrow.", "r²SCAN+rVV10 can choose the wrong magnetic order, or give one to a crystal that really has none."], "caution": "Some of these results are doubtful; see the notes after them.", "values": {"formation_energy_eV_per_atom": -0.55, "energy_above_hull_meV_per_atom": 86, "cohesive_energy_eV_per_atom": 4.42, "band_gap_eV": 3.41, "gap_is_direct": false, "least_direct_gap_eV": 3.63, "density_g_per_cm3": 1.82, "volume_Å3_per_atom": 7.75, "magnetic_order": "ferromagnetic", "kind_of_order_is_decided_in_this_method": false, "net_moment_μB_per_formula_unit": 2.0, "covalent_groups_of_non_metals_per_formula_unit": {"C8H14N2O4": 1, "H2O": 2}, "dimensions_of_bonding": 0, "is_polar": true, "nearest_neighbours_Å": {"H–O": 0.98, "N–H": 1.02, "H–C": 1.09, "C–O": 1.25, "Ni–O": 2.05}, "neighbours": {"N1 and N2": "1 H at 1.02 Å, 2 C at 1.47 to 1.48 Å (C–N–C 112 to 113°) and 1 Ni at 2.10 to 2.12 Å", "H1, H3, H4, H5, H6, H7, H9, H10, H12, H13, H15 and H17": "1 C at 1.09 to 1.10 Å", "H2 and H14": "1 N at 1.02 Å, facing 1 O at 2.04 to 2.13 Å (N–H···O 149 to 165°)", "H8 and H18": "1 O at 0.98 Å, facing 1 O at 1.79 to 1.88 Å (O–H···O 161 to 174°)", "H11 and H16": "1 O at 0.99 Å, facing 1 O at 1.68 to 1.71 Å (O–H···O 160 to 169°)", "Ni": "4 O at 2.05 to 2.08 Å and 2 N at 2.10 and 2.12 Å [NiO₄N₂ octahedron, angles 82 to 97°]", "C1 and C7": "2 O at 1.25 to 1.27 Å (124 to 125° apart) and 1 C at 1.52 to 1.53 Å", "C2 and C4": "2 H at 1.09 to 1.10 Å (107° apart), 1 N at 1.47 to 1.48 Å and 1 C at 1.51 Å (N–C–C 110°)", "C3 and C8": "1 H at 1.09 to 1.10 Å, 1 N at 1.48 Å and 2 C at 1.52 to 1.53 Å", "C5 and C6": "3 H at 1.09 Å and 1 C at 1.53 Å", "O1 and O5": "1 C at 1.26 to 1.27 Å and 1 Ni at 2.05 to 2.07 Å (C–O–Ni 115 to 116°)", "O2 and O4": "1 C at 1.25 to 1.26 Å", "O3 and O6": "2 H at 0.98 to 0.99 Å (101 to 108° apart) and 1 Ni at 2.06 to 2.08 Å"}, "lowest_mixture_of_other_formulas": [{"formula": "NH3·H2O", "space_group": "Pbca", "share_of_atoms": 0.4, "formation_energy_eV_per_atom": -0.675}, {"formula": "H2O", "space_group": "R-3", "share_of_atoms": 0.343, "formation_energy_eV_per_atom": -1.067, "structure_is_from": "the Materials Project"}, {"formula": "C", "share_of_atoms": 0.229}, {"formula": "Ni", "share_of_atoms": 0.029}], "energy_above_that_mixture_meV_per_atom": 86}, "structure": {"cell": {"a": 7.469, "b": 9.045, "c": 8.173, "beta": 100.73}, "sites": [["N", "2a", 0.0363, 0.0029, 0.1447], ["N", "2a", 0.3292, 0.904, 0.3951], ["H", "2a", 0.0518, 0.6193, 0.6572], ["H", "2a", 0.0097, 0.082, 0.0546], ["H", "2a", 0.069, 0.8696, 0.4466], ["H", "2a", 0.1139, 0.36, 0.1334], ["H", "2a", 0.166, 0.1659, 0.3043], ["H", "2a", 0.1864, 0.0158, 0.562], ["H", "2a", 0.2218, 0.4434, 0.8036], ["H", "2a", 0.1968, 0.9721, 0.8359], ["H", "2a", 0.27, 0.4997, 0.1055], ["H", "2a", 0.2289, 0.4989, 0.4506], ["H", "2a", 0.2838, 0.8134, 0.8167], ["H", "2a", 0.3249, 0.3125, 0.0742], ["H", "2a", 0.3068, 0.3409, 0.5736], ["H", "2a", 0.359, 0.8098, 0.4637], ["H", "2a", 0.3651, 0.3653, 0.3745], ["H", "2a", 0.4051, 0.2106, 0.822], ["H", "2a", 0.4569, 0.0871, 0.5308], ["H", "2a", 0.466, 0.6551, 0.0239], ["Ni", "2a", 0.2699, 0.8711, 0.1366], ["C", "2a", 0.0662, 0.2467, 0.8222], ["C", "2a", 0.0729, 0.0737, 0.31], ["C", "2a", 0.1231, 0.4033, 0.8767], ["C", "2a", 0.1601, 0.9631, 0.4396], ["C", "2a", 0.2147, 0.3933, 0.0595], ["C", "2a", 0.3424, 0.4224, 0.4861], ["C", "2a", 0.4803, 0.5928, 0.7134], ["C", "2a", 0.4848, 0.0065, 0.4383], ["O", "2a", 0.092, 0.7054, 0.1655], ["O", "2a", 0.1842, 0.1633, 0.7789], ["O", "2a", 0.2075, 0.8709, 0.8802], ["O", "2a", 0.3774, 0.7029, 0.6857], ["O", "2a", 0.4495, 0.0459, 0.1424], ["O", "2a", 0.4637, 0.708, 0.1281]], "relaxed_in": "r²SCAN+rVV10", "before_relaxation": {"source": "a measured one from the Crystallography Open Database", "space_group": "P2_1", "cell": {"a": 7.553, "b": 9.193, "c": 8.272, "beta": 100.22}, "sites": [["N", "2a", 0.0414, 0, 0.1456], ["N", "2a", 0.3299, 0.9053, 0.3957], ["H", "2a", 0.03, 0.6105, 0.662], ["H", "2a", 0.032, 0.0585, 0.071], ["H", "2a", 0.077, 0.8845, 0.443], ["H", "2a", 0.114, 0.3575, 0.121], ["H", "2a", 0.154, 0.1485, 0.297], ["H", "2a", 0.182, 0.0205, 0.551], ["H", "2a", 0.203, 0.4395, 0.813], ["H", "2a", 0.206, 0.9385, 0.853], ["H", "2a", 0.252, 0.4735, 0.093], ["H", "2a", 0.255, 0.4915, 0.45], ["H", "2a", 0.277, 0.8195, 0.823], ["H", "2a", 0.301, 0.3275, 0.066], ["H", "2a", 0.316, 0.3535, 0.557], ["H", "2a", 0.346, 0.8305, 0.454], ["H", "2a", 0.359, 0.3735, 0.39], ["H", "2a", 0.433, 0.2095, 0.828], ["H", "2a", 0.456, 0.0725, 0.519], ["H", "2a", 0.473, 0.6655, 0.044], ["Ni", "2a", 0.2741, 0.8704, 0.1386], ["C", "2a", 0.0616, 0.2466, 0.8235], ["C", "2a", 0.0743, 0.0718, 0.3083], ["C", "2a", 0.1172, 0.4018, 0.8758], ["C", "2a", 0.1603, 0.9636, 0.4389], ["C", "2a", 0.2073, 0.3933, 0.0574], ["C", "2a", 0.345, 0.4254, 0.4864], ["C", "2a", 0.4803, 0.5913, 0.7136], ["C", "2a", 0.4838, 0.0071, 0.4381], ["O", "2a", 0.0965, 0.707, 0.1665], ["O", "2a", 0.1792, 0.1642, 0.7817], ["O", "2a", 0.2176, 0.8715, 0.8843], ["O", "2a", 0.3797, 0.7004, 0.6877], ["O", "2a", 0.4516, 0.0434, 0.1441], ["O", "2a", 0.4665, 0.7094, 0.1293]]}}, "measured": ["Measured at 100 K: a = 7.553 Å, b = 9.193 Å, c = 8.272 Å and β = 100.22° (Dalton transactions, 2013; COD 7021829). The relaxed volume is 4.0% smaller. In the measured cell, the relaxed fractional coordinates put every atom but H within 0.08 Å of its measured place, and every H within 0.34 Å. A measured place of H is often rough, above all where it was found with X-rays, which hardly see H and put it too near the atom that it is bonded to."], "notes_on_the_results": {"notes": ["DFT reaches this structure both by itself and after a learned potential has taken the relaxation's first steps. No distortion of lower symmetry was looked for, except any that an order of spins or orbitals brings, so the crystal may be unstable against one.", "The lowest orders that were compared lie within 1 meV per magnetic atom of each other, so in this method the crystal would order only below about 10 K, if at all, unless other pairs of spins couple more strongly.", "The strongest bonds, judged by their lengths, form separate NiC₈O₆N₂H₁₈ groups, and the shortest contact between those is H–O at 1.68 Å. Between atoms other than H it is O–O at 2.63 Å.", "The magnetic order is undecided, since the lowest states are too close to rank with confidence.", "The gap depends on the order: in r²SCAN+rVV10 and on the same k-points, another state, with opposed spins and no net moment, has a gap that is 0.08 eV wider.", "The band gap runs from the top of the valence bands at the zone-boundary point k = (0.5, 0, −0.5) in the majority spin to the bottom of the conduction bands at the zone-boundary point k = (0.5, 0, 0) in the other. The least direct gap within one spin lies at the zone-boundary point k = (0.5, 0, 0). Here k is in the reciprocal axes of the conventional cell."]}, "run_times": {"relaxation_and_ground_state": ["The learned potential PET-OMat, first guess at the structure, which DFT may not use (70 atoms): 34 s on 4 vCPUs (AMD EPYC).", "r²SCAN+rVV10 single point, 17 runs: from 6 s (70 atoms, 12 k-points, light settings) to 40 s (70 atoms, 16 k-points, spin-polarised) on 16 vCPUs, summing to 6.4 min.", "r²SCAN+rVV10 relaxation, 4 runs (70 atoms, spin-polarised): from 48 s (12 k-points, 9 steps) to 2.5 min (72 k-points, 2 steps) on 16 vCPUs (Intel Xeon), summing to 6.6 min.", "r²SCAN+rVV10 single point with band energies, 3 runs (70 atoms, 72 k-points, spin-polarised): from 87 s (bands at 10 k-points) to 3.2 min (bands at 70 k-points) on 16 vCPUs (Intel Xeon), summing to 7.5 min.", "Together these used 5.5 vCPU-hours."]}}